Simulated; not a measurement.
{"material": "amorphous Al₅₂Ti₄₀Sc₈ oxide", "family": "amorphous high-κ oxides", "design": {"base": "Al", "second": "Sc", "second_percent": 8, "third": "Ti", "third_percent": 40, "fourth": null, "fourth_percent": 0, "nitrogen": 0}, "nominal_atomic_percent": {"Al": 19.26, "O": 62.96, "Sc": 2.96, "Ti": 14.81}, "method": "The learned potential PET-MAD-S 1.6 cooled 6 melts of about 99 atoms (starting temperature 3100 to 3500 K) at 68 to 77 K/ps, with its pressure corrected to DFT's, to 45% of their starting temperature, and then to 300 K in a few ps. r²SCAN+rVV10 then relaxed each glass's atoms and volume at 0 K. Springs kept the hot anions from pairing. So fast a quench leaves more disorder than a real glass has, and the composition may really crystallise or unmix. VASP then calculated the cells in r²SCAN+rVV10 at one k-point, without spin. A cell counts as relaxed if no force is over 0.15 eV/Å. A learned potential proposes how the ions follow a strain or a field, and directions in which it slides are pinned. That can leave one cell's modulus a fifth too high. The moduli are Voigt's averages, an upper bound. Neighbours are counted within 1.32 times the cation's usual distance to its three nearest anions, and their means are over the cations. The mean bond length averages each kind of bond's median. The formation energy is from the elements' crystals and molecules, whose runs had their own cutoff and k-meshes, with no correction. The electrons' responses are plain r²SCAN's. The spectrum is of independent electrons on a finer mesh, with the empty bands raised by HSE06's shift. Tauc's line is fitted where α is 30,000 to 200,000 per cm, and no gap is given where it ends well below the cells' lowest transitions. The index is at 633 nm, from ε∞ in a finite field, with that spectrum's dispersion.", "check_against_measurements": {"summary": "Against measurements on dense films and bulk glasses of oxides and oxynitrides, this method's mean error, and its root-mean-square error in a change, were: density 1% low and 5% (45 cases); Young's modulus 18% low and 21% (29 cases); index 1% high and 3% (34 cases); dielectric constant κ 3% low and 37% (76 cases); Tauc gap 13% low and 23% (31 cases, and 1 with no value). Over amorphous materials of all sorts, they were 1% high and 2% for 50 bond lengths, and 1% high and 13% for 53 coordination numbers. No formation energy or thermal conductivity was compared.", "properties": {"density": {"bar": "met", "least_change_taken_as_resolved": "12%"}, "Young's modulus": {"bar": "missed, with an error in a change of 21% (23% among films), against a bar of 11% and 64% for predicting no change", "least_change_taken_as_resolved": "26%"}, "refractive index": {"bar": "missed, with an error in a change of 4.1% among films, against a bar of 3.5% and 19% for predicting no change", "least_change_taken_as_resolved": "7%"}, "dielectric constant κ": {"bar": "missed, with an error in a change of 37% (45% among films), against a bar of 15% and 90% for predicting no change", "least_change_taken_as_resolved": "57%"}, "Tauc gap": {"bar": "missed, with an error in a change of 23%, against a bar of 9% and 39% for predicting no change", "least_change_taken_as_resolved": "26%"}, "mean bond length": {"bar": "missed, with an error in a change of 2.7% among films, against a bar of 2% and 22% for predicting no change", "least_change_taken_as_resolved": "4%"}, "mean coordination number": {"bar": "missed, with an error in a change of 13% (15% among films), against a bar of 10% and 69% for predicting no change", "least_change_taken_as_resolved": "17%"}}}, "density_g_per_cm3": {"mean": 3.615, "standard_error": 0.027, "cells": 5}, "youngs_modulus_gpa": {"mean": 148.141, "standard_error": 5.159, "cells": 5}, "refractive_index": {"mean": 2.033, "standard_error": 0.01, "cells": 4}, "static_dielectric_constant": {"mean": 16.511, "standard_error": 1.203, "cells": 4}, "tauc_gap_ev": {"mean": 4.218, "standard_error": 0.025, "cells": 4}, "mean_coordination": {"mean": 5.201, "standard_error": 0.051, "cells": 5}, "mean_bond_length_angstrom": {"mean": 1.9, "standard_error": 0.005, "cells": 5}, "formation_energy_ev_per_atom": {"mean": -3.3, "standard_error": 0.004, "cells": 5}, "reuss_lower_bound_on_youngs_modulus_gpa": 137.633, "neighbours": {"Al": {"O": {"number": 4.768, "median_distance_angstrom": 1.82}}, "O": {"Al": {"number": 1.447, "median_distance_angstrom": 1.82}, "Sc": {"number": 0.304, "median_distance_angstrom": 2.138}, "Ti": {"number": 1.307, "median_distance_angstrom": 1.935}}, "Sc": {"O": {"number": 6.333, "median_distance_angstrom": 2.138}}, "Ti": {"O": {"number": 5.527, "median_distance_angstrom": 1.935}}}, "spectrum": {"note": "Near and below the gap it includes the defect states that so fast a quench leaves.", "photon_energy_ev": [3.2, 3.7, 4.2, 4.7, 5.2, 5.7, 6.2, 6.7, 7.2], "epsilon_2": [0.0, 0.0, 0.029, 0.48, 1.693, 3.057, 3.687, 3.674, 3.688]}, "notes_on_the_results": {"remarks": ["Cell 5 gave no relaxation. The relaxation stalled.", "HSE06's highest filled and lowest empty levels at Γ, which may be a defect's, lie 4.21, 4.35, 3.96, 4.10 eV apart in the cells. It puts the six levels on each side of the gap 1.26 eV further apart, on average, than r²SCAN does.", "Tauc's line is fitted to the cells' mean r²SCAN spectrum of independent electrons, raised by that much, where α is 30,000 to 200,000 cm⁻¹. α first reaches 10,000 cm⁻¹ at 4.40 eV and 100,000 cm⁻¹ at 5.00 eV.", "The cells' own indices are 2.043, 2.028, 2.007, 2.054, and those cells' mean density is 3.598 g/cm³."]}, "run_times": ["melt and quench on the learned potential PET-MAD-S 1.6 (with VASP's single points, to correct its pressure), 6 runs (97 to 100 atoms): 4,310 to 6,159 s each on 4 vCPUs (AMD EPYC).", "r²SCAN+rVV10 relaxation in VASP, 6 runs (97 to 100 atoms): 573 to 7,699 s each on 16 vCPUs (AMD EPYC, Intel Xeon).", "r²SCAN response to a field in VASP, 4 runs (97 to 100 atoms): 1,252 to 1,912 s each on 16 vCPUs (AMD EPYC).", "r²SCAN+rVV10 force constants in VASP, 4 runs (97 to 100 atoms): 495 to 1,431 s each on 16 vCPUs (AMD EPYC, Intel Xeon).", "r²SCAN+rVV10 elastic constants in VASP, 5 runs (97 to 100 atoms): 977 to 3,124 s each on 16 vCPUs (AMD EPYC, Intel Xeon).", "HSE06 levels in VASP, 4 runs (97 to 100 atoms): 132 to 236 s each on 16 vCPUs (AMD EPYC, Intel Xeon).", "r²SCAN optical spectrum in VASP, 4 runs (97 to 100 atoms): 499 to 1,537 s each on 16 vCPUs (AMD EPYC, Intel Xeon)."]}